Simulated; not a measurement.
{"material": "amorphous Ga₄₁Sn₃₈Zn₂₁ oxide", "nominal_atomic_percent": {"Ga": 15.86, "O": 61.32, "Sn": 14.7, "Zn": 8.12}, "how_its_cells_were_made": "The learned potential PET-MAD-S 1.6 cooled 6 melts of about 101 atoms (starting temperature 3400 to 3800 K) at 76 to 83 K/ps, with its pressure corrected to DFT's, to 45% of their starting temperature, and then to 300 K in a few ps. VASP, in r²SCAN+rVV10 without spin, then relaxed each glass's atoms and volume at 0 K. Springs kept the hot anions from pairing. So fast a quench leaves more disorder than a real glass has, and the composition may really crystallise or unmix.", "cell": "Number 3 of 6. One cell's values scatter about the glass's.", "atoms_in_the_cell": {"Ga": 16, "O": 60, "Sn": 14, "Zn": 8}, "structure": {"method": "A learned potential's quench, last relaxed in r²SCAN+rVV10 by our DFT code.", "cubic_cell_side_angstrom": 10.494, "positions_angstrom": {"Ga": [[0.58, 6.67, 4.4], [3.82, 6.91, 10.09], [3.0, 9.01, 2.97], [3.28, 7.6, 5.78], [2.36, 4.36, 5.42], [8.14, 0.79, 5.19], [8.52, 9.93, 8.4], [3.28, 1.7, 2.47], [8.38, 0.12, 1.94], [7.92, 5.06, 2.57], [10.07, 3.69, 5.39], [8.01, 2.11, 9.43], [9.18, 6.79, 6.99], [5.8, 6.83, 1.52], [1.12, 6.91, 8.99], [5.8, 9.76, 10.08]], "O": [[3.83, 0.75, 7.11], [1.73, 2.16, 3.47], [9.48, 4.25, 2.23], [2.1, 1.98, 0.87], [2.24, 8.67, 6.89], [2.56, 7.69, 1.7], [7.15, 1.03, 3.19], [6.81, 0.33, 0.81], [7.68, 6.03, 8.19], [2.9, 5.78, 6.55], [6.06, 5.18, 5.66], [1.4, 0.43, 8.32], [1.04, 3.33, 6.55], [6.63, 8.76, 3.58], [10.29, 7.74, 5.64], [6.41, 0.15, 5.72], [3.85, 3.35, 6.19], [2.55, 8.07, 9.37], [7.99, 6.41, 3.83], [10.46, 7.03, 0.05], [6.78, 2.66, 5.83], [2.4, 7.0, 4.21], [5.2, 8.13, 0.39], [3.53, 4.38, 3.87], [4.65, 1.81, 3.95], [3.01, 3.09, 8.83], [4.37, 5.7, 0.93], [7.61, 7.76, 6.33], [5.12, 9.08, 8.35], [9.9, 8.51, 8.16], [4.94, 6.19, 8.71], [8.99, 8.92, 1.46], [9.19, 0.66, 9.66], [4.16, 0.2, 9.95], [8.63, 3.14, 8.05], [1.17, 0.41, 5.56], [2.46, 5.59, 9.41], [7.43, 8.67, 9.3], [6.87, 0.82, 8.55], [0.24, 3.09, 9.9], [5.69, 3.45, 8.11], [7.48, 6.24, 1.14], [1.17, 9.8, 0.15], [1.71, 4.8, 1.66], [5.06, 6.63, 3.22], [9.11, 10.1, 3.97], [0.07, 5.9, 7.9], [1.24, 9.59, 3.04], [4.04, 10.44, 2.36], [7.49, 3.07, 0.35], [5.05, 7.52, 6.2], [9.45, 2.13, 4.67], [10.38, 7.11, 2.77], [6.54, 3.88, 3.0], [4.52, 2.62, 1.36], [3.89, 9.11, 4.57], [9.98, 1.17, 1.84], [9.05, 0.07, 6.73], [0.76, 4.84, 4.49], [8.91, 4.95, 6.03]], "Sn": [[5.27, 3.61, 4.63], [5.64, 1.5, 7.13], [0.37, 9.51, 6.69], [3.19, 5.87, 2.57], [6.4, 2.25, 1.73], [6.26, 7.52, 7.88], [7.3, 4.31, 7.11], [0.32, 0.74, 3.78], [3.9, 4.63, 7.93], [6.36, 7.09, 4.77], [0.57, 8.51, 1.42], [3.17, 9.77, 8.44], [5.42, 10.35, 3.97], [0.58, 1.12, 10.27]], "Zn": [[3.83, 2.02, 10.15], [2.13, 1.74, 6.91], [0.58, 3.16, 2.21], [8.67, 8.22, 3.42], [8.46, 7.53, 0.02], [1.98, 3.95, 10.36], [10.44, 5.62, 1.37], [10.43, 3.98, 8.23]]}}, "density": {"method": "The volume that VASP's r²SCAN+rVV10 gave after the learned potential's quench.", "known_error": "It was 4% from the measured density (root mean square) in 45 oxide glasses and dense films.", "g_per_cm3": 6.12}, "thermal_conductivity": {"method": "Calculated by the harmonic theory of Allen and Feldman, in r²SCAN+rVV10 without spin, by our plane-wave PAW DFT code. That relaxed the cell's atoms again at its volume, to 0.003 eV/Å, and found its force constants by perturbation theory, at 500 eV and Γ. They were interpolated to 4×4×4 wavevectors, with the long-ranged forces of the Born charges. A mode's diffusivity sums its couplings to the others by the heat flux, and we gave that sum's delta function a Gaussian's standard deviation of 1.1 meV, which is four spacings of the lower half of the modes. The modes have Bose–Einstein statistics, and the structure is frozen at every temperature. Anharmonicity, the long free paths of sound waves, any electrons' heat and a film's interfaces are left out.", "known_error": "It usually reads low, and it failed its check on films. For about 55 bulk oxide glasses at room temperature, it gave a median 0.8 of the measured value, and 0.65 to 1.1 for eight in ten. About a quarter of those were measured as diffusivities, which we multiplied by our own heat capacities. For 19 oxide and nitride films the median was 0.8 too, but that range was 0.5 to 1.6, and it predicted the changes between one laboratory's films no better than assuming none. In–Zn and In–Ga–Zn oxides read 0.45 to 0.75, and no oxide of Hf or Zr could be checked. Other temperatures are nearly unchecked, and the cold values can be much lower still, as Si₃N₄'s was at 100 K.", "at_300_k_w_per_m_k": 0.834, "along_x_y_and_z_at_300_k_w_per_m_k": [0.93, 0.829, 0.743], "by_temperature_w_per_m_k": {"100 K": 0.445, "150 K": 0.599, "200 K": 0.706, "250 K": 0.781, "300 K": 0.834, "400 K": 0.899, "500 K": 0.934, "600 K": 0.955}}, "dielectric_response": {"method": "Perturbation theory in r²SCAN+rVV10 by our DFT code, on a shifted 2×2×2 mesh, with the ions' part from the harmonic modes at Γ. One soft mode can dominate that part in a cell.", "known_error": "These weren't themselves checked against measurements. In 356 oxide cells both constants were a median 2% above those of a method in VASP, whose static constant erred by about 25% against measured oxides. That one was 1.6 to 1.8 times too high for five of nine films with much La or Zr, and only 0.4 to 0.6 of the four highest measured constants, those of Nb₂O₅, SrTa₂O₆, LaLuO₃ and a bismuth borate.", "electronic_dielectric_constant": 4.03, "static_dielectric_constant": 16.1, "mean_born_charges_e": {"Ga": 3.06, "O": -2.05, "Sn": 4.02, "Zn": 2.22}}, "run_times": ["r²SCAN+rVV10 relaxation, perturbation theory with a field and Allen–Feldman sums in our DFT code (98 atoms): 517 s on 16 vCPUs (AMD EPYC)."]}